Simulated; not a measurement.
{"formula": "K3BiAs6Se12", "space_group": "P-3", "property": "effective masses", "method": {"name": "r²SCAN+rVV10 without spin–orbit coupling or phonons, as the bare bands' conductivity masses, averaged over each edge's carriers at 300 K", "program": "The DFT code and BoltzTraP2 26.3.1", "known_error": "Without spin–orbit coupling, masses in compounds of Tl, Pb, Bi, Po or At can be far off, and in our tests on two lead chalcogenides were about four times the measured ones or more."}, "notes": ["A carrier's mass is the harmonic mean over directions.", "The distance to the next band is the least at one k-point, among the states within 0.1 eV of the edge.", "Spin–orbit coupling on its heavy atoms can change the masses markedly.", "The remaining notes are on the crystal's structure and ground state.", "Without spin–orbit coupling, the gap in r²SCAN+rVV10 of a compound of Pb, Bi or Po can be far wider than the real one, as it is in PbTe and Bi₂Te₃.", "With spin–orbit coupling a gap in r²SCAN+rVV10 is usually too narrow, so it needn't be nearer the real one than the gap without."], "caution": "The crystal's structure or ground state is in some doubt; see the notes after the results.", "values": {"electron_mass_mₑ": 0.5, "electron_masses_by_direction_mₑ": {"in the ab plane": 0.37, "along c": 1.4}, "electron_density_of_states_mass_mₑ": 0.56, "effective_density_of_conduction_states_at_300_K_per_cm3": 1.1e+19, "conduction_bottom_at": "A", "distance_to_the_next_conduction_band_eV": 0.07, "hole_mass_mₑ": 1.3, "hole_masses_by_direction_mₑ": {"in the ab plane": 2.5, "along c": 0.65}, "hole_density_of_states_mass_mₑ": 1.9, "effective_density_of_valence_states_at_300_K_per_cm3": 6.4e+19, "valence_top_at": "A", "distance_to_the_next_valence_band_eV": 0.18}, "structure": {"cell": {"a": 9.752, "c": 7.622}, "sites": [["K", "1a", 0, 0, 0], ["K", "2d", "1/3", "2/3", 0.172], ["Bi", "1b", 0, 0, 0.5], ["As", "6g", 0.156, 0.4549, 0.6313], ["Se", "6g", 0.0635, 0.7861, 0.2808], ["Se", "6g", 0.0946, 0.629, 0.8062]], "relaxed_in": "r²SCAN+rVV10", "starting_structure": "a calculated one from the Materials Project"}, "ground_state": {"method": "r²SCAN+rVV10", "program": "dft", "energy_above_hull_meV_per_atom": 0, "magnetic_order": "none"}, "notes_on_the_results": {"notes": ["The remaining notes are on the crystal's structure and ground state.", "The ground state's band edges weren't searched for again with spin–orbit coupling, so its gap with that may be too wide."]}, "run_times": {"this_property": ["r²SCAN+rVV10 single point with band energies, 6 runs (22 atoms, 18 k-points): from 13 s (bands at 20 k-points) to 2.0 min (bands at 320 k-points) on 16 vCPUs (AMD EPYC), summing to 6.7 min.", "BoltzTraP2, band interpolation and Boltzmann transport (22 atoms, 6 bands, 552 irreducible k-points): 9 s on 4 vCPUs (AMD EPYC).", "Together these used 1.8 vCPU-hours."]}}